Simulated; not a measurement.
{"formula": "Au4AlSn5", "space_group": "C2/m", "property": "Mössbauer parameters", "of": {"nucleus": "119Sn"}, "method": {"name": "r²SCAN", "program": "dft", "known_error": "In our tests its isomer shifts missed 27 measured ones by 0.12 mm/s on average, and its splittings were typically a quarter off, and too large for tin(II)."}, "notes": ["The parameters are for atoms at rest. Velocities are for the γ ray of 23.87 keV. The splitting has the sign of eQVzz, for the excited level's tabulated quadrupole moment Q of −132 mb (Stone, IAEA, INDC(NDS)-0833, 2021). A site's number counts its element's sites in the structure's order.", "The isomer shift is against CaSnO₃ or SnO₂, from the density at the nucleus by a straight line that is fitted to the measured shifts of 27 sites. How well it ranks similar crystals hasn't been tested.", "Spin–orbit coupling is left out, which can move the gradients at and beside Au and Sn. In our tests it moved some heavy elements' by next to nothing, and Bi's in Bi₂Se₃ by over half.", "Where the asymmetry is near 1, the signs and Vzz's axis say little."], "structure": {"cell": {"a": 18.194, "b": 4.17, "c": 6.953, "beta": 113.74}, "sites": [["Au", "4i", 0.1517, 0, 0.0654], ["Au", "4i", 0.4724, 0, 0.1932], ["Al", "2a", 0, 0, 0], ["Sn", "2c", 0, 0, 0.5], ["Sn", "4i", 0.3159, 0, 0.1894], ["Sn", "4i", 0.3611, 0, 0.673]], "relaxed_in": "r²SCAN", "starting_structure": "a calculated one from the Alexandria database"}, "values": {"sites": {"Sn1": {"isomer_shift_mm_per_s": 2.88, "quadrupole_splitting_mm_per_s": -1.27, "Vzz_1e21_V_per_m2": 15.1, "asymmetry": 0.28, "Vzz_axis": "at 83° to its shortest bond (to Au)"}, "Sn2": {"isomer_shift_mm_per_s": 2.49, "quadrupole_splitting_mm_per_s": 1.09, "Vzz_1e21_V_per_m2": -13.0, "asymmetry": 0.27, "Vzz_axis": "along a (towards a neighbouring Au)"}, "Sn3": {"isomer_shift_mm_per_s": 2.7, "quadrupole_splitting_mm_per_s": -0.25, "Vzz_1e21_V_per_m2": 2.69, "asymmetry": 0.88, "Vzz_axis": "at 22° to its shortest bond (to Au)"}}, "mean_isomer_shift_mm_per_s": 2.65}, "ground_state": {"method": "r²SCAN", "program": "dft", "energy_above_hull_meV_per_atom": 126, "magnetic_order": "none"}, "notes_on_the_results": {"notes": ["By Löwdin's projections, Sn1's valence shell holds 1.78 s and 2.35 p electrons, of which the p orbital along the axis of Vzz holds 0.65 electrons, and the two across it 0.85 each on average; Sn2's valence shell holds 1.68 s and 2.59 p electrons, of which the p orbital along the axis of Vzz holds 0.99 electrons, and the two across it 0.80 each on average; Sn3's valence shell holds 1.71 s and 2.42 p electrons, of which the p orbital along the axis of Vzz holds 0.77 electrons, and the two across it 0.82 each on average. These counts move charge from anions to cations, so they compare only between sites with like neighbours, and to about 0.03 electron. In our tests such counts followed large changes of a gradient, but not always those of about 10%. In a few test crystals an s electron was worth about +3.6 mm/s of shift, and a p electron −0.4."]}, "run_times": {"this_property": ["r²SCAN single point with electric field gradients, 2 runs (10 atoms): 25 s (800 k-points) and 60 s (1,728 k-points) on 16 vCPUs (Intel Xeon).", "r²SCAN single point (10 atoms, 405 k-points): 23 s on 16 vCPUs (Intel Xeon).", "Together these used 29 vCPU-minutes."]}}